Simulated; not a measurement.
{"formula": "Sc2TiGaN", "space_group": "P4/mmm", "property": "Bader charges", "method": {"name": "r²SCAN, with Bader's analysis of the density", "program": "our DFT code", "known_error": "In our tests on over 100 crystals, our DFT code's and VASP's mean charges of an element differed by 0.01 e in the median, and by about 0.3 e at most, in perchlorates, where our DFT code's match a calculation with all the electrons."}, "notes": ["A Bader charge is not an oxidation state: in a salt it's usually smaller, and in an alloy it also counts how the atoms share the space.", "Our own script averages the atoms' charges, and gives any maximum of the density on a bond between two like atoms of a non-metal or metalloid to those atoms.", "Electrons between the atoms, as in an electride, count as an atom's unless the density has a maximum there.", "The remaining notes are on the crystal's structure and ground state.", "r²SCAN can give a metal moments that are too large, or that the real one lacks, and can choose the wrong order."], "structure": {"cell": {"a": 4.382, "c": 4.097}, "sites": [["Sc", "2e", 0, 0.5, 0.5], ["Ti", "1a", 0, 0, 0], ["Ga", "1c", 0.5, 0.5, 0], ["N", "1b", 0, 0, 0.5]], "relaxed_in": "r²SCAN", "starting_structure": "a calculated one from the Alexandria database"}, "values": {"mean_charges_e": {"Sc": 1.49, "Ti": 1.12, "Ga": -2.04, "N": -2.06}, "mean_basin_volumes_Å3": {"Sc": 11.2, "Ti": 13.0, "Ga": 30.1, "N": 13.2}}, "ground_state": {"method": "r²SCAN", "program": "our DFT code", "energy_above_hull_meV_per_atom": 58, "magnetic_order": "antiferromagnetic"}, "run_times": {"this_property": ["Our DFT code, r²SCAN single point with Bader charges (10 atoms, 588 k-points, spin-polarised): 15 s on 16 vCPUs (AMD EPYC)."]}}